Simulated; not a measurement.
{"formula": "LiAgO2", "space_group": "P4_2/mmc", "property": "electric field gradients and quadrupole couplings", "method": {"name": "r²SCAN", "program": "dft", "known_error": "In our tests on 74 crystals, 83 quadrupole couplings of various elements lay typically 10% from the measured ones, and within 25% four times in five, though small ones can be far off."}, "notes": ["The gradients are for atoms at rest. Vzz is the tensor's principal value of largest size. A coupling is the size of eQVzz/h, for the isotope's tabulated quadrupole moment Q (Stone, IAEA, INDC(NDS)-0833, 2021).", "The remaining notes are on the crystal's structure and ground state.", "In our tests on oxides and fluorides of Cu or Ag that is beyond divalent, the gap in r²SCAN was typically 45 to 65% narrower than HSE06's, which may itself be too wide."], "values": {"sites": {"Li": {"Vzz_1e21_V_per_m2": -0.078, "asymmetry": 0.0, "Vzz_axis": "along c", "isotope": "7Li", "quadrupole_coupling_size_MHz": 0.075, "highest_NQR_line_MHz": 0.038}, "Ag": {"Vzz_1e21_V_per_m2": 7.38, "asymmetry": 0.13}, "O": {"Vzz_1e21_V_per_m2": -14.2, "asymmetry": 0.31, "isotope": "17O", "quadrupole_coupling_size_MHz": 8.8, "highest_NQR_line_MHz": 2.59}}}, "structure": {"cell": {"a": 3.073, "c": 9.768}, "sites": [["Li", "2e", 0, 0, 0.25], ["Ag", "2b", 0.5, 0.5, 0], ["O", "4i", 0, 0.5, 0.133]], "relaxed_in": "r²SCAN", "starting_structure": "a calculated one from the Open Quantum Materials Database"}, "ground_state": {"method": "r²SCAN", "program": "dft", "energy_above_hull_meV_per_atom": 0, "magnetic_order": "none"}, "run_times": {"this_property": ["r²SCAN single point with electric field gradients (8 atoms, 392 k-points): 10 s on 4 vCPUs (Intel Xeon)."]}}